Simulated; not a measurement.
{"formula": "Cu2CdSiSe4", "space_group": "Pmn2_1", "property": "Seebeck coefficient against doping and temperature", "of": {"carriers": "holes"}, "method": {"name": "Boltzmann equation at a constant relaxation time, on r²SCAN's bands with spin–orbit coupling", "program": "The DFT code and BoltzTraP2 26.3.1", "known_error": "In our tests on 18 doped crystals with gaps under 1 eV in r²SCAN, it missed 76 measured coefficients by 24 μV/K in the median, and nine in ten by under 100. Our checks add no k-points between the lines that a note describes, so a value can occasionally be off by several times what they show, above all where many bands cross near an edge, as in a supercell."}, "notes": ["Each mass is that of one parabolic band with as many holes and the same conductivity or Seebeck coefficient. Those are of the holes alone, and count the undoped crystal's own among them.", "The values without an axis are for grains of all orientations side by side.", "While one sign of carrier conducts, the coefficient depends on how the relaxation time changes with energy, and not on its length. The second set of values has scattering in proportion to the density of states, which in doped crystals missed measurements by more, nearly always falling short, and sometimes had the wrong sign.", "Doping only moves the Fermi level in the static crystal's bands, which is crude at 10²¹ per cm³. Phonon drag and polarons are left out, and whether the crystal can be so doped or so heated isn't calculated.", "The remaining notes are on the crystal's structure and ground state.", "r²SCAN puts Cu's and Ag's filled d levels too high, so such a compound's gap is typically 0.6 to 1.1 eV too narrow, and can close."], "caution": "Some of these results are doubtful; see the notes after them.", "values": {"net_doping_per_cm3": [1e+18, 1e+19, 1e+20, 1e+21], "seebeck_coefficient_microvolt_per_K": {"300 K": [484, 292, 139, 68], "600 K": [631, 436, 255, 126], "900 K": [222, 513, 330, 166]}, "seebeck_coefficient_with_scattering_by_density_of_states_microvolt_per_K": {"300 K": [402, 210, 58, 17], "600 K": [486, 323, 142, 38], "900 K": [-488, 174, 208, 68]}, "seebeck_coefficient_by_axis_microvolt_per_K": {"a": {"300 K": [470, 278, 127, 66], "600 K": [618, 423, 244, 122], "900 K": [352, 506, 321, 160]}, "b": {"300 K": [505, 312, 146, 67], "600 K": [635, 440, 255, 129], "900 K": [54, 512, 335, 176]}, "c": {"300 K": [521, 328, 167, 74], "600 K": [663, 468, 281, 131], "900 K": [130, 529, 347, 173]}}, "conductivity_over_relaxation_time_1e18_per_ohm_m_s": {"300 K": [0.034, 0.33, 2.7, 19], "600 K": [0.024, 0.24, 2.2, 18], "900 K": [0.033, 0.19, 1.9, 16]}, "conductivity_over_relaxation_time_by_axis_1e18_per_ohm_m_s": {"a": {"300 K": [0.07, 0.66, 4.9, 31], "600 K": [0.044, 0.43, 3.9, 29], "900 K": [0.048, 0.33, 3.2, 26]}, "b": {"300 K": [0.016, 0.16, 1.4, 9.2], "600 K": [0.012, 0.12, 1.2, 9.0], "900 K": [0.022, 0.1, 0.99, 8.4]}, "c": {"300 K": [0.017, 0.17, 1.7, 16], "600 K": [0.016, 0.16, 1.6, 15], "900 K": [0.028, 0.15, 1.4, 13]}}, "undoped_seebeck_coefficient_microvolt_per_K": {"600 K": -520, "900 K": -356}, "undoped_seebeck_coefficient_with_scattering_by_density_of_states_microvolt_per_K": {"600 K": -648, "900 K": -419}, "undoped_seebeck_coefficient_by_axis_microvolt_per_K": {"a": {"600 K": -404, "900 K": -290}, "b": {"600 K": -597, "900 K": -405}, "c": {"600 K": -583, "900 K": -386}}, "undoped_conductivity_over_relaxation_time_1e18_per_ohm_m_s": {"600 K": 0.0021, "900 K": 0.052}, "undoped_conductivity_over_relaxation_time_by_axis_1e18_per_ohm_m_s": {"a": {"600 K": 0.0024, "900 K": 0.059}, "b": {"600 K": 0.0018, "900 K": 0.045}, "c": {"600 K": 0.0021, "900 K": 0.053}}, "undoped_carriers_of_each_sign_per_cm3": {"600 K": 9900000000000000.0, "900 K": 2.8e+17}, "fermi_level_below_the_valence_band_top_eV": {"300 K": [-0.08, -0.02, 0.06, 0.21], "600 K": [-0.24, -0.12, 0.01, 0.19], "900 K": [-0.42, -0.25, -0.07, 0.15]}, "conductivity_mass_in_electron_masses": {"300 K": [0.83, 0.85, 1.1, 1.5], "600 K": [1.2, 1.2, 1.3, 1.6], "900 K": [1.5, 1.5, 1.5, 1.8]}, "seebeck_mass_in_electron_masses": {"300 K": [0.93, 0.95, 1.2, 2.3], "600 K": [1.5, 1.5, 1.6, 2.4], "900 K": [1.9, 1.9, 2.0, 2.4]}, "highest_power_factor_over_relaxation_time_1e10_W_per_m_K2_s": {"300 K": 8.6, "600 K": 28, "900 K": 44}, "doping_at_that_power_factor_per_cm3": {"300 K": 1e+21, "600 K": 1e+21, "900 K": 1e+21}, "seebeck_coefficient_at_that_power_factor_microvolt_per_K": {"300 K": 68, "600 K": 126, "900 K": 166}, "with_a_coefficient_of_at_least_100_microvolt_per_K": {"highest_power_factor_over_relaxation_time_1e10_W_per_m_K2_s": {"300 K": 6.7}, "doping_at_that_power_factor_per_cm3": {"300 K": 3e+20}, "seebeck_coefficient_at_that_power_factor_microvolt_per_K": {"300 K": 101}}, "gap_of_these_bands_eV": 0.78}, "structure": {"cell": {"a": 8.016, "b": 6.809, "c": 6.569}, "sites": [["Cu", "4b", 0.2521, 0.1755, 0], ["Cd", "2a", 0, 0.6514, 0.0052], ["Si", "2a", 0, 0.3218, 0.5073], ["Se", "2a", 0, 0.2924, 0.1576], ["Se", "2a", 0, 0.6474, 0.6003], ["Se", "4b", 0.2277, 0.1572, 0.635]], "relaxed_in": "r²SCAN", "starting_structure": "a calculated one from the Materials Project"}, "ground_state": {"method": "r²SCAN", "program": "dft", "energy_above_hull_meV_per_atom": 0, "magnetic_order": "none"}, "notes_on_the_results": {"notes": ["The undoped crystal's own electrons and holes change the coefficient by 10 μV/K or more up to 10¹⁸ per cm³ at 900 K, and the second set's often at heavier doping and lower temperature too. Those values hang on the gap, and on giving electrons and holes the same relaxation time. r²SCAN usually makes a gap too narrow. HSE06 gives these bands a gap of 1.53 eV.", "The bands have a gap of 0.78 eV, against a gap of 0.80 eV without spin–orbit coupling.", "Within 0.3 eV of their top, the valence bands have maxima at Γ (one valley), at Γ (one valley, 0.11 eV lower), at the zone-boundary point k = (0, 0.5, 0) (one valley, 0.11 eV lower), at Γ (one valley, 0.21 eV lower) and further off at other points. Here k is in the reciprocal axes of the conventional cell. Valleys with a barrier of under 15 meV between them count as one. Where two bands cross, the interpolation can make the crossing look like a valley.", "The sums count the calculated bands' states within 1.2 eV of the band edges, with BoltzTraP2's limit on the Fermi function's argument (fd._FD_XMAX) set to 60. For the second set, our script finds the mean squared velocity at each energy in bins of 0.005 meV, on up to eight randomly shifted k-meshes.", "BoltzTraP2 interpolated the bands from 467 k-points that symmetry leaves distinct, and misses further points near the edges by about 1 meV. The crystal's lattice planes lie up to 8.0 Å apart, so each k-point near a band edge was put on a line of 12 across the zone, at right angles to those planes. As a check, the sums were repeated with lines of half as many, and with a Fourier series that is smoother from one line to the next, each time with other random shifts. That changes the given tables of Seebeck coefficients and conductivities by 3% or less, with a coefficient's size taken as at least 86 μV/K and at most 500.", "The undoped values hang on the gap, and the coefficient above all on the assumption that electrons and holes have the same relaxation time. At 600 K they hold only for a perfect crystal, since a real one's defects can outnumber so few carriers. At 300 K so few carriers cross the gap that they aren't given.", "The highest power factor is sought among the dopings of 10¹⁷ to 10²¹ per cm³ that give the coefficient the carriers' own sign, and leave the Fermi level within 0.5 eV of the gap. At 300, 600 and 900 K it is still rising at one of those limits. At 300 K its coefficient is under 100 μV/K in size, so the carriers' own conduction of heat would leave a poor thermoelectric."]}, "run_times": {"this_property": ["r²SCAN+SOC single point with band energies, 7 runs (16 atoms, 54 k-points): from 34 s (bands at 9 k-points) to 12 min (bands at 120 k-points) on 16 vCPUs, summing to 32 min.", "BoltzTraP2, band interpolation and Boltzmann transport, 3 runs (16 atoms, 20 bands): from 36 s to 58 s (both of those: 467 irreducible k-points) on 4 vCPUs (Intel Xeon), summing to 2.3 min.", "BoltzTraP2, band interpolation and search for valleys (16 atoms, 20 bands, 112 irreducible k-points): 7 s on 4 vCPUs (AMD EPYC).", "Together these used 8.7 vCPU-hours."]}}